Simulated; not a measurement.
{"formula": "TiN", "space_group": "Fm-3m", "property": "relaxed structure and ground state", "method": {"name": "HSEsol", "program": "dft", "in_general": "The crystal is relaxed with density functional theory in a plane-wave PAW code, using HSEsol, a hybrid of PBEsol with a quarter of exact exchange at short range, with spin. DFT starts from a learned potential's guess (PET-MAD or PET-OMat) where that lies near the starting structure, and from the starting structure too where the guess goes far. A few collinear magnetic orders are tried wherever a moment survives, and the relaxation keeps the starting symmetry unless such an order lowers it. All this is at 0 K, for perfectly ordered crystals, without zero-point energy, spin–orbit coupling, a Hubbard U or long-range dispersion forces. Here r²SCAN relaxes each crystal first and searches its magnetic orders. HSEsol then relaxes it again on a coarser k-mesh, and its energy is corrected to the usual mesh by the change that r²SCAN shows between the two. In HSE06, where we tested it, that leaves an error of about 2 meV per atom in an insulator, and up to 20 in a metal. Where both functionals give a crystal no moments and a gap of over 0.15 eV, and r²SCAN shows that the coarser mesh displaces its structure, that is corrected in the same way.", "caveats": ["HSEsol keeps HSE06's screening length, which HSE06's authors chose partly by its agreement with 13 solids' measured band gaps."]}, "notes": ["HSEsol began from r²SCAN's result, and ran on a coarser k-mesh. Its energy is corrected to the usual mesh by the change that r²SCAN shows between the two, which in a metal leaves it uncertain by 5 to 20 meV per atom."], "structure": {"cell": {"a": 4.18}, "sites": [["Ti", "4a", 0, 0, 0], ["N", "4b", 0.5, 0.5, 0.5]], "relaxed_in": "HSEsol", "starting_structure": "a measured one from the Crystallography Open Database", "before_relaxation": {"space_group": "Fm-3m", "cell": {"a": 4.238}, "sites": [["Ti", "4a", 0, 0, 0], ["N", "4b", 0.5, 0.5, 0.5]]}}, "values": {"volume_Å3_per_atom": 9.13, "density_g_per_cm3": 5.63, "formation_energy_eV_per_atom": -1.986, "band_gap_eV": 0.0, "magnetic_order": "none"}, "measured": ["Measured at an unlisted temperature: a = 4.238 Å (Acta Chemica Scandinavica, 1954; COD 1100036). The relaxed volume is 4.0% smaller."], "notes_on_the_results": {"notes": ["Relaxed TiN: space group Fm-3m, 2 atoms in the primitive cell, 9.13 Å³ per atom, 5.63 g/cm³", "Neighbours: Ti has 6 N at 2.09 Å and 12 Ti at 2.96 Å [TiN₆ octahedron]. N has 6 Ti at 2.09 Å.", "Formation energy: −1.986 eV per atom, from ω-Ti (space group P6/mmm, ferrimagnetic in the lowest state that our search found in HSEsol, unlike the real metal; HSEsol puts this form 27 meV per atom lower than hcp Ti) and N₂ molecules.", "Magnetism: no moments. No lower state with moments came from a search in r²SCAN, or from a start with high spins in HSEsol.", "r²SCAN had relaxed the crystal to 9.48 Å³ per atom.", "Band gap (HSEsol): none, so it is a metal."]}, "run_times": {"this_calculation": ["r²SCAN single point, 6 runs (2 atoms): from 1 s (14×14×14 k-mesh, light settings) to 3 s (22×22×22 k-mesh) on 4 vCPUs (Intel Xeon), summing to 14 s.", "r²SCAN relaxation, 2 runs (2 atoms): 4 s (17×17×17 k-mesh, 4 steps) and 5 s (22×22×22 k-mesh, 3 steps) on 4 vCPUs.", "r²SCAN+U single point, 10 runs: from 2 s (2 atoms, 14×14×14 k-mesh, light settings) to 61 s (4 atoms, 1,323 k-points, spin-polarised) on 4 vCPUs (Intel Xeon), summing to 3.0 min.", "r²SCAN+U search for the lowest filling of the orbitals (2 atoms, 5×5×5 k-mesh, spin-polarised, light settings): 10 s on 4 vCPUs (Intel Xeon).", "HSEsol single point, 8 runs: from 23 s (2 atoms, 14×14×14 k-mesh) to 16 min (4 atoms, 1,372 k-points, spin-polarised) on 16 vCPUs (AMD EPYC), summing to 34 min.", "PBEsol+U single point, 7 runs (spin-polarised): from 2 s (2 atoms, 5×5×5 k-mesh) to 5 s (4 atoms, 64 k-points) on 4 vCPUs (Intel Xeon), summing to 22 s.", "PBEsol+U search for the lowest filling of the orbitals, 2 runs (spin-polarised, light settings): 12 s (2 atoms, 5×5×5 k-mesh) and 20 s (4 atoms, 64 k-points) on 4 vCPUs (Intel Xeon).", "HSEsol relaxation (2 atoms, 14×14×14 k-mesh, 5 steps): 2.0 min on 16 vCPUs (AMD EPYC).", "Together these used 9.9 vCPU-hours."]}}